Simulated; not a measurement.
{"formula": "VRhGe", "space_group": "Pnma", "property": "altermagnetism and spin splitting", "method": {"name": "r²SCAN", "program": "dft", "known_error": "Its classing of a given order agreed with a second analysis for all 137 antiferromagnets in our tests, so it is as sure as the calculated order and structure."}, "notes": ["The remaining notes are on the crystal's structure and ground state.", "r²SCAN can give a metal moments that are too large, or that the real one lacks, and can choose the wrong order.", "r²SCAN's large moments on V made several metals' volumes over 5% too large in our tests."], "caution": "The crystal's structure or ground state is in some doubt; see the notes after the results.", "values": {"is_altermagnet": false, "largest_spin_moment_within_a_sphere_μB": 1.93, "best_other_order_less_best_altermagnet_meV_per_magnetic_atom": -39}, "structure": {"cell": {"a": 6.022, "b": 3.979, "c": 7.308}, "sites": [["V", "4c", 0.0302, 0.25, 0.1962], ["Rh", "4c", 0.1552, 0.25, 0.5583], ["Ge", "4c", 0.2501, 0.25, 0.8824]], "relaxed_in": "r²SCAN", "starting_structure": "a calculated one from the Open Quantum Materials Database"}, "ground_state": {"method": "r²SCAN", "program": "dft", "energy_above_hull_meV_per_atom": 0, "magnetic_order": "antiferromagnetic"}, "notes_on_the_results": {"notes": ["In the calculated order, spins are parallel out to 3.11 Å, and opposed in all of the V–V pairs at 3.51 Å and in none at 3.98 Å. The real crystal's pattern can be another.", "It isn't an altermagnet, since an inversion takes one spin's atoms to the other's, which makes the two spins' bands the same at every k-point. Of the orders that were searched, the best altermagnet lies 39 meV per V higher. That compares the best order of each sort on the structure and k-points of the search's rougher runs, and so leaves out what each gains by relaxing.", "The remaining notes are on the crystal's structure and ground state.", "Learned potentials relaxed some other structures of this formula and put them higher, and DFT didn't calculate them, so one may still be lower."]}}